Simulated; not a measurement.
{"formula": "Rh5Zn4Ga", "space_group": "P4/mmm", "property": "electron–phonon coupling and superconductivity", "method": {"name": "Harmonic phonons and their coupling to the electrons by linear response in r²SCAN, without spin–orbit coupling, and then the isotropic Eliashberg equations, with an assumed μ* of 0.13, the conventional value (arXiv:cond-mat/9604124), which we take at the phonons' root mean square energy", "program": "dft", "known_error": "In our tests on 39 superconductors it gave 0.3 to 5.5 times the measured transition temperature, and typically 1.3 times, on 20 its λ was typically 1.5 times the value inferred from experiment, and a few metals that hardly superconduct, or don't, got transitions of up to 12 K."}, "notes": ["The mesh of phonons stands for a supercell 12 Å wide. The electrons' smearing of 0.4 eV, with which the phonons were calculated, can hide a weak charge-density wave. For the sums over the Fermi surface, the phonons and their coupling were interpolated onto a much denser mesh.", "With an eighth of the points on the mesh for the Fermi surface, λ comes out within 1%. The full mesh's density of states is within 3% of the converged one. The phonons' own mesh wasn't refined. At q = (0, 0, 0.5), q = (0.5, 0, 0.5) and q = (0.5, 0.5, 0.5) in the reciprocal axes of the cell that is given, where a distortion would double the primitive cell, the phonons are merely interpolated, so an instability there could be missed.", "A transition temperature of zero means that none was found down to 0.1 K."], "values": {"electron_phonon_coupling_lambda": 0.16, "lambda_by_the_element_that_moves": {"Rh": 0.1, "Zn": 0.05, "Ga": 0.01}, "three_lowest_branches_share_of_lambda_percent": 28, "most_strongly_coupled_share_of_the_zone_that_gives_half_of_lambda_percent": 38, "superconducting_temperature_K": 0.0, "superconducting_temperature_at_other_mu_star_K": {"0.10": 0, "0.16": 0}, "superconducting_temperature_anisotropic_K": 0.0, "sommerfeld_coefficient_with_phonon_enhancement_mJ_per_K2_per_mol_of_formula_units": 10, "states_of_both_spins_at_fermi_level_per_eV_per_atom": 0.38, "plasma_energy_eV": 6.3, "root_mean_square_fermi_speed_1e6_m_per_s": 0.73, "coupling_weighted_logarithmic_mean_phonon_energy_meV": 15, "coupling_weighted_root_mean_square_phonon_energy_meV": 17, "lambda_times_mean_square_phonon_energy_meV2": 48, "phonon_energy_below_which_half_of_lambda_lies_meV": 15, "highest_phonon_energy_meV": 32}, "structure": {"cell": {"a": 2.986, "c": 14.936}, "sites": [["Rh", "1a", 0, 0, 0], ["Rh", "2g", 0, 0, 0.1998], ["Rh", "2g", 0, 0, 0.402], ["Zn", "2h", 0.5, 0.5, 0.0999], ["Zn", "2h", 0.5, 0.5, 0.2981], ["Ga", "1d", 0.5, 0.5, 0.5]], "relaxed_in": "r²SCAN", "starting_structure": "a calculated one from the Alexandria database"}, "ground_state": {"method": "r²SCAN", "program": "dft", "energy_above_hull_meV_per_atom": 11, "magnetic_order": "none"}, "run_times": {"this_property": ["r²SCAN single point, 2 runs (10 atoms): 6 s (64 k-points) and 17 s (676 k-points) on 4 vCPUs (Intel Xeon).", "r²SCAN relaxation (10 atoms, 324 k-points, 4 steps): 13 s on 16 vCPUs (Intel Xeon).", "r²SCAN DFPT electron–phonon coupling with its ground state, Boltzmann resistivity and Eliashberg equations (10 atoms, 432 k-points, 16-point q-mesh, 8,192-point fine k- and q-mesh): 14 min on 60 vCPUs (Intel Xeon).", "Together these used 14 vCPU-hours."]}}